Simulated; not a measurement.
{"series": "Loss of an alkene from NiPr2 in M(NiPr2)4, in the gas", "what_changes": "the central atom, M", "about": "These values are gathered from the members' own records, and the series may have further members that aren't given here. A pair of members is compared in the methods that have both. The methods disagree on it if two put it in opposite orders, each by more than any stated margin, and it's otherwise too close to tell if one is within that margin. Signs are counted likewise. A percentage is null where the mean size is within the margin. Agreement between methods doesn't show that they're right.", "quantities": [{"quantity": "the reaction's enthalpy at 298 K, in kJ/mol", "methods_and_checks": ["Single points, in Gaussian bases, on PBE0-D3(BJ) structures, with shared vibrational and spin–orbit terms. CCSD(T) is in a triple-zeta basis, with MP2's correction to quadruple zeta. A member may never have been made. The check that follows covers only the members that are marked as within it. On 16 measured enthalpies of reductive elimination (of H2, CH4, SiH4 or a halogen, mostly from groups 13 and 14), ωB97M-V is off by a mean of 11 kJ/mol (3.7%), and passes the marks that were set beforehand."], "members": [{"member": "Ti(NiPr2)4", "ωB97M-V": 12.3, "PBE0-D3(BJ)": 16.2, "r²SCAN-D4": 7.5, "ωB97M(2)": 14.3}, {"member": "Zr(NiPr2)4", "ωB97M-V": 32.4, "PBE0-D3(BJ)": 36.3, "r²SCAN-D4": 21.7, "ωB97M(2)": 32.0}, {"member": "Hf(NiPr2)4", "ωB97M-V": 27.8, "PBE0-D3(BJ)": 31.7, "r²SCAN-D4": 18.1, "ωB97M(2)": 28.8}, {"member": "V(NiPr2)4", "ωB97M-V": 22.9, "PBE0-D3(BJ)": 29.6, "r²SCAN-D4": 20.1, "ωB97M(2)": 25.7}, {"member": "Ge(NiPr2)4", "ωB97M-V": 17.1, "PBE0-D3(BJ)": 20.5, "r²SCAN-D4": 10.3, "ωB97M(2)": 17.4}, {"member": "Sn(NiPr2)4", "ωB97M-V": 28.2, "PBE0-D3(BJ)": 33.6, "r²SCAN-D4": 24.0, "ωB97M(2)": 27.7}], "agreement": {"margin": 4.0, "all methods": {"on_each_member's_sign": {"agree": 6, "disagree": 0}, "on_each_pair's_order": {"agree": 8, "disagree": 0, "too_close_to_tell": 7}}, "PBE0-D3(BJ) against ωB97M-V": {"on_each_member's_sign": {"agree": 6, "disagree": 0}, "on_each_pair's_order": {"agree": 11, "disagree": 0, "too_close_to_tell": 4}, "mean_difference": 4.53, "mean_absolute_difference_as_percent_of_the_mean_size": 19.3, "mean_absolute_difference_in_changes_between_members_as_percent_of_their_mean_size": 15.1}, "r²SCAN-D4 against ωB97M-V": {"on_each_member's_sign": {"agree": 6, "disagree": 0}, "on_each_pair's_order": {"agree": 8, "disagree": 0, "too_close_to_tell": 7}, "mean_difference": -6.5, "mean_absolute_difference_as_percent_of_the_mean_size": 27.7, "mean_absolute_difference_in_changes_between_members_as_percent_of_their_mean_size": 41.8}, "ωB97M(2) against ωB97M-V": {"on_each_member's_sign": {"agree": 6, "disagree": 0}, "on_each_pair's_order": {"agree": 10, "disagree": 0, "too_close_to_tell": 5}, "mean_difference": 0.867, "mean_absolute_difference_as_percent_of_the_mean_size": 5.0, "mean_absolute_difference_in_changes_between_members_as_percent_of_their_mean_size": 17.6}}}, {"quantity": "the saddle point's enthalpy over the separate reactants at 298 K, in kJ/mol", "methods_and_checks": ["Single points, in Gaussian bases, on PBE0-D3(BJ) structures, with shared vibrational and spin–orbit terms. CCSD(T) is in a triple-zeta basis, with MP2's correction to quadruple zeta. A member may never have been made. The check that follows covers only the members that are marked as within it. A check on 9 measured activation energies (of β-hydride elimination from alkyls of B, Al and Ga, and of the decay of SiH4, Si2H6 and GeH4) missed its marks, as only 5 gave a saddle in PBE0. With ωB97M-V added for such saddles, 9 of the same cases give one, and ωB97M-V is off by a mean of 10 kJ/mol (6.3%), and most on Si2H6, whose saddle lies under its products. Its changes between like molecules are 83% off, and too few are clear for a verdict."], "members": [{"member": "Ti(NiPr2)4", "ωB97M-V": 285.9, "PBE0-D3(BJ)": 273.2, "r²SCAN-D4": 270.6, "ωB97M(2)": 285.0}, {"member": "Zr(NiPr2)4", "ωB97M-V": 269.9, "PBE0-D3(BJ)": 260.4, "r²SCAN-D4": 257.3, "ωB97M(2)": 271.7}, {"member": "Hf(NiPr2)4", "ωB97M-V": 272.9, "PBE0-D3(BJ)": 267.2, "r²SCAN-D4": 263.1, "ωB97M(2)": 274.7}, {"member": "V(NiPr2)4", "ωB97M-V": 298.0, "PBE0-D3(BJ)": 285.6, "r²SCAN-D4": 279.4, "ωB97M(2)": 296.7}, {"member": "Ge(NiPr2)4", "ωB97M-V": 262.6, "PBE0-D3(BJ)": 257.0, "r²SCAN-D4": 250.5, "ωB97M(2)": 263.1}, {"member": "Sn(NiPr2)4", "ωB97M-V": 260.1, "PBE0-D3(BJ)": 251.3, "r²SCAN-D4": 244.4, "ωB97M(2)": 260.6}], "agreement": {"margin": 4.0, "all methods": {"on_each_member's_sign": {"agree": 6, "disagree": 0}, "on_each_pair's_order": {"agree": 12, "disagree": 0, "too_close_to_tell": 3}}, "PBE0-D3(BJ) against ωB97M-V": {"on_each_member's_sign": {"agree": 6, "disagree": 0}, "on_each_pair's_order": {"agree": 12, "disagree": 0, "too_close_to_tell": 3}, "mean_difference": -9.12, "mean_absolute_difference_as_percent_of_the_mean_size": 3.3, "mean_absolute_difference_in_changes_between_members_as_percent_of_their_mean_size": 21.5}, "r²SCAN-D4 against ωB97M-V": {"on_each_member's_sign": {"agree": 6, "disagree": 0}, "on_each_pair's_order": {"agree": 13, "disagree": 0, "too_close_to_tell": 2}, "mean_difference": -14.0, "mean_absolute_difference_as_percent_of_the_mean_size": 5.1, "mean_absolute_difference_in_changes_between_members_as_percent_of_their_mean_size": 21.9}, "ωB97M(2) against ωB97M-V": {"on_each_member's_sign": {"agree": 6, "disagree": 0}, "on_each_pair's_order": {"agree": 13, "disagree": 0, "too_close_to_tell": 2}, "mean_difference": 0.4, "mean_absolute_difference_as_percent_of_the_mean_size": 0.4, "mean_absolute_difference_in_changes_between_members_as_percent_of_their_mean_size": 9.0}}}]}